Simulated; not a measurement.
{"formula": "YSc3Mg12", "space_group": "P4/mmm", "property": "relaxed structure and formation energy", "method": {"name": "r²SCAN", "program": "dft", "known_error": "On alloys and other crystals with few anions or none in our tests, it missed measured formation enthalpies by 0.05 eV per atom and volumes by 1.5% on average. Its competing phases and elements may have used any of our builds. Put on one zero, their energies agreed within 0.13 meV per atom in nine of ten, but about one magnetic run in fifty ended in another state."}, "notes": ["A learned potential took the relaxation's first steps, and DFT finished it. No distortion of lower symmetry was looked for, except any that an order of spins or orbitals brings, so the crystal may be unstable against one.", "The hull is built from a list of measured and predicted phases of these elements, in the same method. Most of those were relaxed by a learned potential and then loosely by DFT, which in a few left the potential's cell as it was.", "In our tests the cohesive energies of 22 transition metals missed by 0.4 eV per atom on average, and a compound carries its elements' errors in proportion.", "The states at the Fermi level are averaged over about 0.1 eV.", "A label such as Sc1 counts that element's sites, in the structure's order.", "The formation energy is relative to hcp Y (ferromagnetic in r²SCAN, unlike the real metal; the moments lower that metal by about 40 meV per Y atom), hcp Sc (ferromagnetic in r²SCAN, unlike the real metal; the moments lower that metal by about 40 meV per Sc atom) and hcp Mg.", "Our list of phases has no other structure of this formula, so none was compared."], "caution": "Some of these results are doubtful; see the notes after them.", "values": {"formation_energy_eV_per_atom": -0.04, "energy_above_hull_meV_per_atom": 10, "cohesive_energy_eV_per_atom": 2.34, "band_gap_eV": 0.0, "states_at_fermi_level_per_eV_per_atom": 0.88, "unenhanced_sommerfeld_coefficient_mJ_per_K2_per_mol_of_atoms": 2.07, "density_g_per_cm3": 2.27, "volume_Å3_per_atom": 23.53, "magnetic_order": "antiferromagnetic", "kind_of_order_is_decided_in_this_method": true, "net_moment_μB_per_formula_unit": 0.0, "dimensions_of_bonding": 3, "is_polar": false, "nearest_neighbours_Å": {"Mg–Mg": 3.17, "Sc–Mg": 3.17, "Y–Mg": 3.24}, "neighbours": {"Y": "12 Mg (4 at 3.24 and 8 at 3.29 Å) [cuboctahedron]", "Sc1 and Sc2": "12 Mg at 3.17 to 3.24 Å [cuboctahedron]", "Mg1": "4 Y at 3.24 Å and 8 Mg at 3.29 Å [cuboctahedron]", "Mg2 and Mg3": "8 Mg at 3.17 to 3.19 Å and 4 Sc at 3.24 Å [cuboctahedron]", "Mg4": "2 Sc at 3.19 Å, 8 Mg (2 at 3.19, 4 at 3.24 and 2 at 3.29 Å) and 2 Y at 3.29 Å [cuboctahedron]", "Mg5": "8 Mg (4 at 3.17 and 4 at 3.24 Å) and 4 Sc at 3.17 Å [cuboctahedron]"}, "lowest_mixture_of_other_formulas": [{"formula": "ScMg3", "space_group": "P6_3/mmc", "share_of_atoms": 0.688, "formation_energy_eV_per_atom": -0.033, "structure_is_from": "the Materials Project"}, {"formula": "Y2Mg7", "space_group": "Cmcm", "share_of_atoms": 0.281, "formation_energy_eV_per_atom": -0.092, "structure_is_by_analogy": true}, {"formula": "ScMg", "space_group": "Pm-3m", "share_of_atoms": 0.031, "formation_energy_eV_per_atom": -0.039, "structure_is_from": "the Materials Project"}], "energy_above_that_mixture_meV_per_atom": 10}, "structure": {"cell": {"a": 4.578, "c": 17.957}, "sites": [["Y", "1a", 0, 0, 0], ["Sc", "1b", 0, 0, 0.5], ["Sc", "2g", 0, 0, 0.2553], ["Mg", "1c", 0.5, 0.5, 0], ["Mg", "1d", 0.5, 0.5, 0.5], ["Mg", "2h", 0.5, 0.5, 0.2555], ["Mg", "4i", 0, 0.5, 0.1319], ["Mg", "4i", 0, 0.5, 0.3777]], "relaxed_in": "r²SCAN", "before_relaxation": {"source": "a calculated one from the Alexandria database", "space_group": "P4/mmm", "cell": {"a": 4.524, "c": 18.427}, "sites": [["Y", "1a", 0, 0, 0], ["Sc", "1b", 0, 0, 0.5], ["Sc", "2g", 0, 0, 0.2548], ["Mg", "1c", 0.5, 0.5, 0], ["Mg", "1d", 0.5, 0.5, 0.5], ["Mg", "2h", 0.5, 0.5, 0.2549], ["Mg", "4i", 0, 0.5, 0.1315], ["Mg", "4i", 0, 0.5, 0.3775]]}}, "notes_on_the_results": {"notes": ["The relaxed crystal is itself among the listed phases, one from Alexandria.", "Only some starts reach its moments, and DFT often gives such a metal moments that the real one lacks, so this one's may not be real."]}, "run_times": {"relaxation_and_ground_state": ["The learned potential PET-MAD, first guess at the structure, which DFT may not use (16 atoms): 13 s on 4 vCPUs (AMD EPYC).", "r²SCAN single point, 13 runs (16 atoms): from 12 s (128 k-points, light settings) to 27 s (98 k-points, spin-polarised, light settings) on 4 vCPUs (AMD EPYC), summing to 4.9 min.", "r²SCAN single point, 21 runs: from 7 s (16 atoms, 128 k-points, spin-polarised, light settings) to 2.8 min (32 atoms, 294 k-points, spin-polarised) on 16 vCPUs (AMD EPYC), summing to 10 min.", "r²SCAN relaxation, 6 runs: from 8 s (16 atoms, 128 k-points, 2 steps) to 37 s (32 atoms, 50 k-points, spin-polarised, 5 steps) on 16 vCPUs (AMD EPYC), summing to 2.6 min.", "r²SCAN single point with band energies (32 atoms, 288 k-points, bands at 58 k-points, spin-polarised): 85 s on 16 vCPUs (AMD EPYC).", "Together these used 4.2 vCPU-hours."]}}